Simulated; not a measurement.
{"formula": "RbBiGeS4", "space_group": "P2_1/c", "property": "formation and cohesive energy", "units": {"formation energy": "eV per atom", "cohesive energy": "eV per atom"}, "notes": ["The measured volume is a single paper's, mostly at room temperature, and other papers' can differ from it by 1 or 2%.", "These energies are for 0 K, without zero-point motion, and without spin–orbit coupling unless their method names it.", "The starting structure is a measured one from the Crystallography Open Database, with 28 atoms in the primitive cell.", "A method without structure_from relaxed the crystal itself. Its time sums all of its runs on this crystal, with any search of magnetic orders. A method with structure_from starts from that ground state, whose runs its time leaves out, and so does one with relaxed_again_from, which then relaxes the crystal by its own method. Runs on elements and free atoms, which many crystals share, are mostly left out too. Machines differ, so like runs' times can differ severalfold. K-points are counted before symmetry."], "calculated": {"the local density approximation": [{"method": "LDA", "program": "our DFT code", "notes": ["Its PAW files were made for PBE, and in tests two programs' LDA formation energies typically differed by 0.01 eV per atom, and by 0.02 in oxides."], "values": {"formation energy": -0.676}, "volume_above_measured_percent": -7.2, "vCPU_hours": 0.53, "longest_run": "Our DFT code, LDA single point (28 atoms, 12 k-points, spin-polarised): 27 s on 4 vCPUs (AMD EPYC)"}], "GGAs": [{"method": "BLYP", "program": "our DFT code", "caution": "Some of these results are doubtful; see the notes after them.", "values": {"formation energy": -0.652}, "volume_above_measured_percent": 26.1, "vCPU_hours": 0.58, "longest_run": "Our DFT code, BLYP single point (28 atoms, 12 k-points, spin-polarised): 26 s on 4 vCPUs (AMD EPYC)", "notes_on_the_results": {"notes": ["Its relaxation moved far from the starting structure, so its bonding may differ from the real crystal's."]}}, {"method": "PBE", "program": "VASP 6.6.1", "values": {"formation energy": -0.643}, "volume_above_measured_percent": 6.6}, {"method": "PBE", "program": "our DFT code", "values": {"formation energy": -0.65}, "volume_above_measured_percent": 6.7, "vCPU_hours": 0.59, "longest_run": "Our DFT code, PBE single point with band energies (28 atoms, 12 k-points, bands at 57 k-points): 49 s on 16 vCPUs (AMD EPYC)"}, {"method": "PBEsol", "program": "our DFT code", "values": {"formation energy": -0.666}, "volume_above_measured_percent": -2.1, "vCPU_hours": 0.4, "longest_run": "Our DFT code, PBEsol single point (28 atoms, 12 k-points, spin-polarised): 28 s on 4 vCPUs (AMD EPYC)"}, {"method": "PBEsol", "program": "VASP 6.6.1", "values": {"formation energy": -0.66}, "volume_above_measured_percent": -1.9}, {"method": "revPBE", "program": "our DFT code", "values": {"formation energy": -0.617}, "volume_above_measured_percent": 19.0, "vCPU_hours": 0.47, "longest_run": "Our DFT code, revPBE single point (28 atoms, 12 k-points, spin-polarised): 26 s on 4 vCPUs (AMD EPYC)"}, {"method": "RPBE", "program": "our DFT code", "caution": "Some of these results are doubtful; see the notes after them.", "values": {"formation energy": -0.62}, "volume_above_measured_percent": 23.5, "vCPU_hours": 0.54, "longest_run": "Our DFT code, RPBE single point (28 atoms, 12 k-points, spin-polarised): 28 s on 4 vCPUs (AMD EPYC)", "notes_on_the_results": {"notes": ["Its relaxation moved far from the starting structure, so its bonding may differ from the real crystal's."]}}], "GGAs with dispersion forces": [{"method": "BEEF-vdW", "program": "VASP 6.6.1", "values": {"formation energy": -0.681}, "volume_above_measured_percent": 9.1}, {"method": "optB86b-vdW", "program": "VASP 6.6.1", "values": {"formation energy": -0.705}, "volume_above_measured_percent": -1.8}, {"method": "optB88-vdW", "program": "VASP 6.6.1", "values": {"formation energy": -0.719}, "volume_above_measured_percent": -0.2}, {"method": "PBE+D3", "program": "our DFT code", "values": {"formation energy": -0.7}, "volume_above_measured_percent": -2.5, "vCPU_hours": 0.44, "longest_run": "Our DFT code, PBE+D3 single point (28 atoms, 12 k-points, spin-polarised): 25 s on 4 vCPUs (AMD EPYC)"}, {"method": "rev-vdW-DF2", "program": "VASP 6.6.1", "values": {"formation energy": -0.693}, "volume_above_measured_percent": -1.1}, {"method": "revPBE+D3", "program": "our DFT code", "values": {"formation energy": -0.723}, "volume_above_measured_percent": -3.6, "vCPU_hours": 0.48, "longest_run": "Our DFT code, revPBE+D3 single point with band energies (28 atoms, 18 k-points, bands at 58 k-points): 38 s on 16 vCPUs (AMD EPYC)"}, {"method": "rVV10", "program": "VASP 6.6.1", "values": {"formation energy": -0.682}, "volume_above_measured_percent": 0.9}, {"method": "vdW-DF-cx", "program": "VASP 6.6.1", "values": {"formation energy": -0.7}, "volume_above_measured_percent": -2.5}, {"method": "vdW-DF2", "program": "VASP 6.6.1", "values": {"formation energy": -0.706}, "volume_above_measured_percent": 11.2}, {"method": "vdW-DF3-opt2", "program": "VASP 6.6.1", "values": {"formation energy": -0.694}, "volume_above_measured_percent": -2.3}], "meta-GGAs": [{"method": "LAK", "program": "VASP 6.6.1", "values": {"formation energy": -0.76}, "volume_above_measured_percent": 6.8}, {"method": "MS2", "program": "VASP 6.6.1", "values": {"formation energy": -0.722}, "volume_above_measured_percent": 0.9}, {"method": "revTPSS", "program": "VASP 6.6.1", "notes": ["In our tests this functional took one or more elements, which it isn't run on, to energies that seem too low by over 0.1 eV per atom. A compound could do the same."], "values": {"formation energy": -0.703}, "volume_above_measured_percent": 1.8}, {"method": "r²SCAN", "program": "our DFT code", "values": {"formation energy": -0.759, "cohesive energy": 3.43}, "volume_above_measured_percent": 2.9, "vCPU_hours": 0.7, "longest_run": "Our DFT code, r²SCAN single point with band energies (28 atoms, 12 k-points, bands at 58 k-points): 34 s on 16 vCPUs (Intel Xeon)"}, {"method": "r²SCAN", "program": "VASP 6.6.1", "values": {"formation energy": -0.758, "cohesive energy": 3.42}, "volume_above_measured_percent": 3.1}, {"method": "r²SCAN", "program": "ABINIT 10.8.3", "values": {"formation energy": -0.755}, "volume_above_measured_percent": 3.5}, {"method": "r²SCAN+D3", "program": "our DFT code", "values": {"formation energy": -0.773}, "volume_above_measured_percent": -1.6, "vCPU_hours": 0.6, "longest_run": "Our DFT code, r²SCAN+D3 single point with band energies (28 atoms, 12 k-points, bands at 58 k-points): 30 s on 16 vCPUs (Intel Xeon)"}, {"method": "r²SCAN+D4", "program": "our DFT code", "values": {"formation energy": -0.76}, "volume_above_measured_percent": -0.2, "vCPU_hours": 0.58, "longest_run": "Our DFT code, r²SCAN+D4 single point with band energies (28 atoms, 12 k-points, bands at 58 k-points): 37 s on 16 vCPUs (Intel Xeon)"}, {"method": "r²SCAN+rVV10", "program": "our DFT code", "values": {"formation energy": -0.77, "cohesive energy": 3.59}, "volume_above_measured_percent": -1.8, "vCPU_hours": 0.56, "longest_run": "Our DFT code, r²SCAN+rVV10 relaxation (28 atoms, 12 k-points, 8 steps): 43 s on 16 vCPUs (AMD EPYC)"}, {"method": "r²SCAN+rVV10, corrected for spin–orbit coupling", "program": "our DFT code", "structure_from": "r²SCAN+rVV10", "spin_orbit_shift_from": {"formation energy": "r²SCAN+rVV10+SOC in our DFT code"}, "values": {"formation energy": -0.721}, "vCPU_hours": 0.32, "longest_run": "Our DFT code, r²SCAN+rVV10+SOC single point with band energies (28 atoms, 12 k-points, bands at 15 k-points): 38 s on 16 vCPUs (Intel Xeon)"}, {"method": "r²SCAN, corrected for spin–orbit coupling", "program": "our DFT code", "structure_from": "r²SCAN", "spin_orbit_shift_from": {"formation energy": "r²SCAN+SOC in our DFT code"}, "values": {"formation energy": -0.711}, "vCPU_hours": 0.18, "longest_run": "Our DFT code, r²SCAN+SOC single point with band energies (28 atoms, 8 k-points, bands at 14 k-points): 22 s on 16 vCPUs (AMD EPYC)"}], "hybrid functionals": [{"method": "B3LYP", "program": "our DFT code", "caution": "Some of these results are doubtful; see the notes after them.", "values": {"formation energy": -0.71}, "volume_above_measured_percent": 19.2, "vCPU_hours": 3.2, "longest_run": "Our DFT code, B3LYP relaxation (28 atoms, 9 k-points, 10 steps): 5.5 min on 16 vCPUs (Intel Xeon)", "notes_on_the_results": {"notes": ["Its relaxation moved far from the starting structure, so its bonding may differ from the real crystal's."]}}, {"method": "HSE06", "program": "our DFT code", "values": {"formation energy": -0.699}, "volume_above_measured_percent": 6.2, "vCPU_hours": 2.3, "longest_run": "Our DFT code, HSE06 relaxation (28 atoms, 9 k-points, 10 steps): 3.3 min on 16 vCPUs (AMD EPYC)"}, {"method": "HSE06", "program": "VASP 6.6.1", "values": {"formation energy": -0.69}, "volume_above_measured_percent": 6.3}, {"method": "HSE06+D3", "program": "our DFT code", "values": {"formation energy": -0.755}, "volume_above_measured_percent": -5.9, "vCPU_hours": 1.2, "longest_run": "Our DFT code, HSE06+D3 relaxation (28 atoms, 9 k-points, 8 steps): 82 s on 16 vCPUs (AMD EPYC)"}, {"method": "HSEsol", "program": "our DFT code", "values": {"formation energy": -0.709}, "volume_above_measured_percent": -1.1, "vCPU_hours": 11, "longest_run": "Our DFT code, HSEsol relaxation (28 atoms, 9 k-points, 9 steps): 20 min on 16 vCPUs (Intel Xeon)"}, {"method": "PBE0", "program": "our DFT code", "values": {"formation energy": -0.708}, "volume_above_measured_percent": 6.0, "vCPU_hours": 1.4, "longest_run": "Our DFT code, PBE0 relaxation (28 atoms, 9 k-points, 8 steps): 2.1 min on 16 vCPUs (AMD EPYC)"}, {"method": "r²SCAN0", "program": "our DFT code", "values": {"formation energy": -0.768}, "volume_above_measured_percent": 3.5, "vCPU_hours": 2.4, "longest_run": "Our DFT code, r²SCAN0 relaxation (28 atoms, 9 k-points, 9 steps): 4.4 min on 16 vCPUs (Intel Xeon)"}, {"method": "r²SCANh", "program": "our DFT code", "values": {"formation energy": -0.763}, "volume_above_measured_percent": 3.2, "vCPU_hours": 1.2, "longest_run": "Our DFT code, r²SCANh relaxation (28 atoms, 9 k-points, 8 steps): 79 s on 16 vCPUs (AMD EPYC)"}, {"method": "HSE06, corrected for spin–orbit coupling", "program": "our DFT code", "structure_from": "HSE06", "spin_orbit_shift_from": {"formation energy": "r²SCAN+SOC in our DFT code"}, "values": {"formation energy": -0.653}, "vCPU_hours": 1.4, "longest_run": "Our DFT code, HSE06+SOC single point with band energies (28 atoms, 9 k-points, bands at 4 k-points): 9.3 min on 8 vCPUs (AMD EPYC)"}]}, "without_a_value": [{"methods": ["AM05 in VASP"], "why": "It ran, and gave no value of this that we count. Its report says: Elemental S couldn't be calculated in AM05, so there is no formation energy."}, {"methods": ["SCAN in VASP"], "why": "Our set-up doesn't run it."}, {"methods": ["r²SCAN-L in VASP"], "why": "Our set-up doesn't run it."}, {"methods": ["OFR2 in VASP"], "why": "Our set-up doesn't run it."}]}